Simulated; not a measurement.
{"formula": "AsP3O9", "space_group": "Cc", "property": "relaxed structure and formation energy", "method": {"name": "r²SCAN", "program": "dft", "known_error": "On oxides and halides in our tests, it missed measured formation enthalpies by 0.07 eV per atom and volumes by 1% on average. Its competing phases and elements may have used any of our builds. Put on one zero, their energies agreed within 0.13 meV per atom in nine of ten, but about one magnetic run in fifty ended in another state."}, "notes": ["The hull is built from a list of measured and predicted phases of these elements, in the same method. Most of those were relaxed by a learned potential and then loosely by DFT, which in a few left the potential's cell as it was.", "A label such as P1 counts that element's sites, in the structure's order.", "Our list of phases has no other structure of this formula, so none was compared.", "The gap in r²SCAN is typically 20 to 30% too narrow, by our tests."], "structure": {"cell": {"a": 13.294, "b": 6.799, "c": 9.454, "beta": 128.95}, "sites": [["As", "4a", 0, 0.2526, 0], ["P", "4a", 0.1352, 0.0749, 0.8059], ["P", "4a", 0.2325, 0.4139, 0.7127], ["P", "4a", 0.3538, 0.1062, 0.6594], ["O", "4a", 0.0291, 0.0863, 0.8154], ["O", "4a", 0.1304, 0.0881, 0.1912], ["O", "4a", 0.1424, 0.424, 0.0827], ["O", "4a", 0.145, 0.2759, 0.7321], ["O", "4a", 0.2563, 0.2884, 0.5906], ["O", "4a", 0.2714, 0.0536, 0.0025], ["O", "4a", 0.3522, 0.4682, 0.8923], ["O", "4a", 0.3881, 0.0346, 0.8318], ["O", "4a", 0.4669, 0.1605, 0.6652]], "relaxed_in": "r²SCAN", "before_relaxation": {"source": "a calculated one from the Alexandria database", "space_group": "Cc", "cell": {"a": 13.646, "b": 6.718, "c": 9.74, "beta": 127.84}, "sites": [["As", "4a", 0, 0.2439, 0], ["P", "4a", 0.1374, 0.0894, 0.8187], ["P", "4a", 0.2333, 0.4212, 0.718], ["P", "4a", 0.3505, 0.0927, 0.6621], ["O", "4a", 0.0337, 0.1051, 0.8314], ["O", "4a", 0.1271, 0.0697, 0.1996], ["O", "4a", 0.146, 0.421, 0.0864], ["O", "4a", 0.1514, 0.2995, 0.7572], ["O", "4a", 0.2521, 0.2707, 0.6057], ["O", "4a", 0.2682, 0.0637, 0.0057], ["O", "4a", 0.3528, 0.4827, 0.8842], ["O", "4a", 0.3862, 0.0005, 0.8268], ["O", "4a", 0.4549, 0.1636, 0.6609]]}}, "values": {"formation_energy_eV_per_atom": -1.992, "energy_above_hull_meV_per_atom": 12, "cohesive_energy_eV_per_atom": 4.96, "band_gap_eV": 5.26, "gap_is_direct": false, "least_direct_gap_eV": 5.3, "density_g_per_cm3": 3.12, "volume_Å3_per_atom": 12.78, "magnetic_order": "none", "dimensions_of_bonding": 3, "is_polar": true, "nearest_neighbours_Å": {"P–O": 1.47, "As–O": 1.89}, "neighbours": {"As": "3 O (1 at 1.89, 1 at 1.92 and 1 at 1.96 Å) [AsO₃ trigonal pyramid]", "P1, P2 and P3": "4 O at 1.47 to 1.62 Å", "O1, O7 and O8": "1 P at 1.47 Å", "O2, O3 and O9": "1 P at 1.52 Å and 1 As at 1.89 to 1.96 Å (P–O–As 135 to 147°)", "O4, O5 and O6": "2 P at 1.58 to 1.62 Å (126 to 146° apart)"}, "lowest_mixture_of_other_formulas": [{"formula": "P2O5", "space_group": "Pnma", "share_of_atoms": 0.538, "formation_energy_eV_per_atom": -2.118, "structure_is_from": "the Materials Project"}, {"formula": "AsPO4", "space_group": "Pnma", "share_of_atoms": 0.462, "formation_energy_eV_per_atom": -1.872, "structure_is_from": "the Materials Project"}], "energy_above_that_mixture_meV_per_atom": 12}, "notes_on_the_results": {"notes": ["DFT reaches this structure both by itself and after a learned potential has taken the relaxation's first steps. No distortion of lower symmetry was looked for, except any that an order of spins or orbitals brings, so the crystal may be unstable against one.", "Through its 3 O, As shares corners with 3 P. Through its 4 O, each P shares corners with 1 As and 2 P (P–O–P 126 to 146°).", "The formation energy is relative to black As (not its usual form), black P (measured enthalpies usually start from red P or else from white P, which lies higher) and O₂ molecules.", "No moments survive from a start with parallel spins.", "The band gap is indirect, from the zone-boundary point k = (0.5, 0.5, −0.5) to a point near k = (0.77, 0, −0.17). The least direct gap lies at the zone-boundary point k = (1, 0, 0). Here k is in the reciprocal axes of the conventional cell."]}, "run_times": {"relaxation_and_ground_state": ["The learned potential PET-MAD, first guess at the structure, which DFT may not use (26 atoms): 21 s on 4 vCPUs (AMD EPYC).", "r²SCAN single point, 3 runs (26 atoms): from 13 s (36 k-points, spin-polarised) to 20 s (135 k-points) on 16 vCPUs (AMD EPYC), summing to 47 s.", "r²SCAN relaxation, 2 runs (26 atoms): 14 s (36 k-points, 7 steps) and 17 s (18 k-points, 9 steps) on 16 vCPUs (AMD EPYC).", "r²SCAN single point with band energies, 3 runs (26 atoms, 36 k-points): from 16 s (bands at 48 k-points) to 22 s (bands at 77 k-points) on 16 vCPUs (AMD EPYC), summing to 54 s.", "Together these used 37 vCPU-minutes."]}}